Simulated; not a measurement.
{"formula": "C13H13ClN2O", "space_group": "P-1", "property": "electric field gradients and quadrupole couplings", "method": {"name": "r²SCAN+rVV10", "program": "dft", "known_error": "In our tests on 74 crystals, 83 quadrupole couplings of various elements lay typically 10% from the measured ones, and within 25% four times in five, though small ones can be far off."}, "notes": ["The gradients are for atoms at rest. Vzz is the tensor's principal value of largest size. A coupling is the size of eQVzz/h, for the isotope's tabulated quadrupole moment Q (Stone, IAEA, INDC(NDS)-0833, 2021). A site's number counts its element's sites in the structure's order.", "Our tests had no ²H, and no ¹⁴N in a molecule. Where water or a CH₃, NH₃ or NH₄ group turns, a measured coupling is an average, and can be far smaller."], "caution": "Some of these results are doubtful; see the notes after them.", "values": {"sites": {"C1": {"Vzz_1e21_V_per_m2": 2.86, "asymmetry": 0.36}, "C2": {"Vzz_1e21_V_per_m2": 3.2, "asymmetry": 0.1}, "C3": {"Vzz_1e21_V_per_m2": 3.62, "asymmetry": 0.13}, "C4": {"Vzz_1e21_V_per_m2": 1.47, "asymmetry": 0.94}, "C5": {"Vzz_1e21_V_per_m2": 2.94, "asymmetry": 0.34}, "C6": {"Vzz_1e21_V_per_m2": -2.52, "asymmetry": 0.33}, "C7": {"Vzz_1e21_V_per_m2": 3.18, "asymmetry": 0.19}, "C8": {"Vzz_1e21_V_per_m2": 1.82, "asymmetry": 0.14}, "C9": {"Vzz_1e21_V_per_m2": -3.34, "asymmetry": 0.15}, "C10": {"Vzz_1e21_V_per_m2": -3.41, "asymmetry": 0.17}, "C11": {"Vzz_1e21_V_per_m2": 3.04, "asymmetry": 0.1}, "C12": {"Vzz_1e21_V_per_m2": 3.39, "asymmetry": 0.21}, "C13": {"Vzz_1e21_V_per_m2": 3.01, "asymmetry": 0.57}, "H1": {"Vzz_1e21_V_per_m2": 2.87, "asymmetry": 0.03, "isotope": "2H", "quadrupole_coupling_size_MHz": 0.198, "highest_NQR_line_MHz": 0.15}, "H2": {"Vzz_1e21_V_per_m2": 3.22, "asymmetry": 0.18, "isotope": "2H", "quadrupole_coupling_size_MHz": 0.223, "highest_NQR_line_MHz": 0.177}, "H3": {"Vzz_1e21_V_per_m2": 2.78, "asymmetry": 0.1, "isotope": "2H", "quadrupole_coupling_size_MHz": 0.192, "highest_NQR_line_MHz": 0.149}, "H4": {"Vzz_1e21_V_per_m2": 2.88, "asymmetry": 0.05, "isotope": "2H", "quadrupole_coupling_size_MHz": 0.199, "highest_NQR_line_MHz": 0.152}, "H5": {"Vzz_1e21_V_per_m2": 3.14, "asymmetry": 0.2, "isotope": "2H", "quadrupole_coupling_size_MHz": 0.217, "highest_NQR_line_MHz": 0.174}, "H6": {"Vzz_1e21_V_per_m2": 2.68, "asymmetry": 0.08, "isotope": "2H", "quadrupole_coupling_size_MHz": 0.185, "highest_NQR_line_MHz": 0.142}, "H7": {"Vzz_1e21_V_per_m2": 3.84, "asymmetry": 0.12, "isotope": "2H", "quadrupole_coupling_size_MHz": 0.265, "highest_NQR_line_MHz": 0.207}, "H8": {"Vzz_1e21_V_per_m2": 2.8, "asymmetry": 0.16, "isotope": "2H", "quadrupole_coupling_size_MHz": 0.194, "highest_NQR_line_MHz": 0.153}, "H9": {"Vzz_1e21_V_per_m2": 2.85, "asymmetry": 0.1, "isotope": "2H", "quadrupole_coupling_size_MHz": 0.197, "highest_NQR_line_MHz": 0.153}, "H10": {"Vzz_1e21_V_per_m2": 2.87, "asymmetry": 0.04, "isotope": "2H", "quadrupole_coupling_size_MHz": 0.199, "highest_NQR_line_MHz": 0.151}, "H11": {"Vzz_1e21_V_per_m2": 3.77, "asymmetry": 0.12, "isotope": "2H", "quadrupole_coupling_size_MHz": 0.26, "highest_NQR_line_MHz": 0.203}, "H12": {"Vzz_1e21_V_per_m2": 2.61, "asymmetry": 0.08, "isotope": "2H", "quadrupole_coupling_size_MHz": 0.18, "highest_NQR_line_MHz": 0.139}, "H13": {"Vzz_1e21_V_per_m2": 2.85, "asymmetry": 0.05, "isotope": "2H", "quadrupole_coupling_size_MHz": 0.197, "highest_NQR_line_MHz": 0.15}, "O": {"Vzz_1e21_V_per_m2": -14.3, "asymmetry": 0.82, "isotope": "17O", "quadrupole_coupling_size_MHz": 8.87, "highest_NQR_line_MHz": 2.42}, "N1": {"Vzz_1e21_V_per_m2": -6.6, "asymmetry": 0.51, "isotope": "14N", "quadrupole_coupling_size_MHz": 3.26, "highest_NQR_line_MHz": 2.87}, "N2": {"Vzz_1e21_V_per_m2": -5.02, "asymmetry": 0.18, "isotope": "14N", "quadrupole_coupling_size_MHz": 2.48, "highest_NQR_line_MHz": 1.97}, "Cl": {"Vzz_1e21_V_per_m2": -1.29, "asymmetry": 0.73, "Vzz_axis": "towards a neighbouring H", "isotope": "35Cl", "quadrupole_coupling_size_MHz": 2.56, "highest_NQR_line_MHz": 1.39}}}, "structure": {"cell": {"a": 7.29, "b": 9.248, "c": 9.479, "alpha": 112.89, "beta": 106.2, "gamma": 97.26}, "sites": [["C", "2i", 0.0114, 0.0183, 0.2182], ["C", "2i", 0.0309, 0.8407, 0.7798], ["C", "2i", 0.0416, 0.3047, 0.3678], ["C", "2i", 0.129, 0.0173, 0.3644], ["C", "2i", 0.1562, 0.3077, 0.5112], ["C", "2i", 0.1778, 0.873, 0.3642], ["C", "2i", 0.204, 0.1644, 0.513], ["C", "2i", 0.326, 0.1645, 0.6564], ["C", "2i", 0.3443, 0.7376, 0.5112], ["C", "2i", 0.3738, 0.0251, 0.6557], ["C", "2i", 0.46, 0.738, 0.6501], ["C", "2i", 0.4607, 0.1166, 0.201], ["C", "2i", 0.4966, 0.0223, 0.7997], ["H", "2i", 0.0044, 0.4135, 0.3646], ["H", "2i", 0.0044, 0.7208, 0.1256], ["H", "2i", 0.0469, 0.0921, 0.8967], ["H", "2i", 0.1205, 0.8386, 0.891], ["H", "2i", 0.1636, 0.6334, 0.2129], ["H", "2i", 0.2114, 0.4181, 0.6264], ["H", "2i", 0.2829, 0.5474, 0.9558], ["H", "2i", 0.2856, 0.6278, 0.397], ["H", "2i", 0.386, 0.275, 0.7709], ["H", "2i", 0.3671, 0.1187, 0.0912], ["H", "2i", 0.4432, 0.5996, 0.8963], ["H", "2i", 0.4442, 0.8619, 0.0907], ["H", "2i", 0.4926, 0.6258, 0.6461], ["O", "2i", 0.3112, 0.6078, 0.8967], ["N", "2i", 0.1101, 0.733, 0.2289], ["N", "2i", 0.2983, 0.8785, 0.5087], ["Cl", "2i", 0.2577, 0.4134, 0.1066]], "relaxed_in": "r²SCAN+rVV10", "starting_structure": "a measured one from the Crystallography Open Database"}, "ground_state": {"method": "r²SCAN+rVV10", "program": "dft", "energy_above_hull_meV_per_atom": 169, "magnetic_order": "none"}, "notes_on_the_results": {"notes": ["By Löwdin's projections, Cl's p orbital along the axis of Vzz holds 1.90 electrons, and the two across it 1.88 each on average. These counts move charge from anions to cations, so they compare only between sites with like neighbours, and to about 0.03 electron. In our tests an imbalance of under 0.2 electron followed the gradient poorly.", "Where the asymmetry is near 1, Vzz's sign and axis say little.", "The remaining notes are on the crystal's structure and ground state.", "In our tests on crystals of molecules, so narrow a gap in r²SCAN+rVV10 was typically 25 to 40% narrower than HSE06's, which may itself be too narrow."]}, "run_times": {"this_property": ["r²SCAN+rVV10 single point with electric field gradients (60 atoms, 80 k-points): 28 s on 16 vCPUs (Intel Xeon).", "r²SCAN+rVV10 single point (60 atoms, 80 k-points): 36 s on 16 vCPUs (AMD EPYC).", "Together these used 17 vCPU-minutes."]}}